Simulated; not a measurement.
{"series": "Ta through openings in monolayer 1T-PtS₂", "what_changes": "the opening", "about": "These values are gathered from the members' own records, and the series may have further members that aren't given here. A pair of members is compared in the methods that have both. The methods disagree on it if two put it in opposite orders, each by more than any stated margin, and it's otherwise too close to tell if one is within that margin. Signs are counted likewise. A percentage is null where the mean size is within the margin. Agreement between methods doesn't show that they're right.", "quantities": [{"quantity": "the barrier for one neutral atom to pass through, from where it lands on the upper face (0 where it falls into the opening; a low one can hide a deep trap, as it leaves out the energy to get away), in eV", "methods_and_checks": ["Plane-wave PAW DFT in our DFT code, on a neutral, free-standing sheet. r²SCAN+rVV10 (in TaS₂ and NbS₂, rev-vdW-DF2) relaxed the minima and paths, which the learned potential PET-MAD-S 1.6 proposed, and the other functionals are single points at its structures. The barriers are unchecked, as we found no measured one for a metal's passage through a known opening. Against related measurements, mostly on supported sheets or bulk crystals, r²SCAN+rVV10 missed two of our marks. Taking a top under the free atom's energy plus 0.3 eV as passable, it gave 4 of 5 reported outcomes (3 of them inferred with DFT's help), but not the only one that was blocked, Au at bilayer silica. For K on graphene it gave a binding 46% (0.46 eV) stronger, and a height just over 7% lower, than those on graphite, against marks of 25% and 7%. It met our marks on 6 bond lengths in graphene's holes (1.2% off on average; 4 are EXAFS fits of N-doped carbon powders) and on adatoms' sites and magnetism (5 of 6 right, but not Co's site). The search can miss a lower path or minimum. A second one, with other random starts and twice the effort, moved 5 of 58 random cases' barriers by over 0.1 eV: one down by 0.4 eV (53%), and four up by 8 to 14%. Another learned potential led DFT to a barrier over 0.1 eV lower in 2 of 27 (by 4 to 5%), and to such a deeper minimum in 1 of 28 (by 7% of its binding). Cells about twice as large moved 10 barriers by 0.05 eV on average (1.5% of their mean, but 45% of the smallest), and their binding energies by up to 7%, though the cases that depend most on the k-mesh weren't among them. In 4 cases VASP, on the same structures, differed by up to 0.02 eV in the barrier (at most 8%) and up to 0.13 eV in the binding energy (29% of that one)."], "members": [{"member": "no defect", "note": "In its deepest minimum the guest has taken the site of one Pt, which it has pushed 2.0 Å away. That minimum still counts, as that atom keeps at least half of its bonds. The finer k-mesh moved r²SCAN+rVV10's binding energy from 8.27 to 7.93 eV, so it probably depends on the cell's size too. On that mesh the guest leaves a band partly filled, which at this coverage costs an energy that a lone atom wouldn't pay.", "r²SCAN+rVV10": 2.95, "HSE06+rVV10": 3.13, "rev-vdW-DF2": 2.75, "RPBE": 2.65}, {"member": "one S vacancy in the upper face", "note": "A trap lies on the path, out of which the atom has to climb about 3.9 eV in r²SCAN+rVV10, more than the barrier from above. On the way from below the atom meets a trap, out of which it has to climb about 1.4 eV in r²SCAN+rVV10, more than the barrier from that side. In r²SCAN+rVV10 the cell's moment is 1 μB at the upper landing and 5 at the top, so the barrier assumes that the spin changes freely on the way. In its deepest minimum the guest has taken the site of one Pt, which it has pushed 2.1 Å away. That minimum still counts, as that atom keeps at least half of its bonds. The finer k-mesh moved r²SCAN+rVV10's barrier from 3.38 to 3.66 eV, so it probably depends on the cell's size too.", "r²SCAN+rVV10": 3.66, "HSE06+rVV10": 3.75, "rev-vdW-DF2": 3.72, "RPBE": 3.69}, {"member": "two S vacancies, one in each face and as close as they can be", "note": "A trap lies on the path, out of which the atom has to climb about 3.0 eV in r²SCAN+rVV10, more than the barrier from above. ", "r²SCAN+rVV10": 0.2, "HSE06+rVV10": 0.24, "rev-vdW-DF2": 0.03, "RPBE": 0.02}], "agreement": {"margin": 0.1, "all methods": {"on_each_member's_sign": {"agree": 2, "disagree": 0, "too_close_to_tell": 1}, "on_each_pair's_order": {"agree": 3, "disagree": 0}}, "HSE06+rVV10 against r²SCAN+rVV10": {"on_each_member's_sign": {"agree": 3, "disagree": 0}, "on_each_pair's_order": {"agree": 3, "disagree": 0}, "mean_difference": 0.103, "mean_absolute_difference_as_percent_of_the_mean_size": 4.6, "mean_absolute_difference_in_changes_between_members_as_percent_of_their_mean_size": 4.0}, "rev-vdW-DF2 against r²SCAN+rVV10": {"on_each_member's_sign": {"agree": 2, "disagree": 0, "too_close_to_tell": 1}, "on_each_pair's_order": {"agree": 3, "disagree": 0}, "mean_difference": -0.103, "mean_absolute_difference_as_percent_of_the_mean_size": 6.3, "mean_absolute_difference_in_changes_between_members_as_percent_of_their_mean_size": 7.5}, "RPBE against r²SCAN+rVV10": {"on_each_member's_sign": {"agree": 2, "disagree": 0, "too_close_to_tell": 1}, "on_each_pair's_order": {"agree": 3, "disagree": 0}, "mean_difference": -0.15, "mean_absolute_difference_as_percent_of_the_mean_size": 7.5, "mean_absolute_difference_in_changes_between_members_as_percent_of_their_mean_size": 9.5}}}, {"quantity": "the atom's binding energy in the deepest minimum that was found at the opening with the sheet's atoms in their places, from the free atom (positive where it binds), in eV", "methods_and_checks": ["Plane-wave PAW DFT in our DFT code, on a neutral, free-standing sheet. r²SCAN+rVV10 (in TaS₂ and NbS₂, rev-vdW-DF2) relaxed the minima and paths, which the learned potential PET-MAD-S 1.6 proposed, and the other functionals are single points at its structures. The barriers are unchecked, as we found no measured one for a metal's passage through a known opening. Against related measurements, mostly on supported sheets or bulk crystals, r²SCAN+rVV10 missed two of our marks. Taking a top under the free atom's energy plus 0.3 eV as passable, it gave 4 of 5 reported outcomes (3 of them inferred with DFT's help), but not the only one that was blocked, Au at bilayer silica. For K on graphene it gave a binding 46% (0.46 eV) stronger, and a height just over 7% lower, than those on graphite, against marks of 25% and 7%. It met our marks on 6 bond lengths in graphene's holes (1.2% off on average; 4 are EXAFS fits of N-doped carbon powders) and on adatoms' sites and magnetism (5 of 6 right, but not Co's site). The search can miss a lower path or minimum. A second one, with other random starts and twice the effort, moved 5 of 58 random cases' barriers by over 0.1 eV: one down by 0.4 eV (53%), and four up by 8 to 14%. Another learned potential led DFT to a barrier over 0.1 eV lower in 2 of 27 (by 4 to 5%), and to such a deeper minimum in 1 of 28 (by 7% of its binding). Cells about twice as large moved 10 barriers by 0.05 eV on average (1.5% of their mean, but 45% of the smallest), and their binding energies by up to 7%, though the cases that depend most on the k-mesh weren't among them. In 4 cases VASP, on the same structures, differed by up to 0.02 eV in the barrier (at most 8%) and up to 0.13 eV in the binding energy (29% of that one)."], "members": [{"member": "no defect", "note": "In its deepest minimum the guest has taken the site of one Pt, which it has pushed 2.0 Å away. That minimum still counts, as that atom keeps at least half of its bonds. The finer k-mesh moved r²SCAN+rVV10's binding energy from 8.27 to 7.93 eV, so it probably depends on the cell's size too. On that mesh the guest leaves a band partly filled, which at this coverage costs an energy that a lone atom wouldn't pay.", "r²SCAN+rVV10": 7.93, "HSE06+rVV10": 7.7, "rev-vdW-DF2": 7.9, "RPBE": 7.13}, {"member": "one S vacancy in the upper face", "note": "In r²SCAN+rVV10 a minimum with an atom of the sheet out of its place lies 1.61 eV deeper. In r²SCAN+rVV10 a minimum away from the opening lies 0.52 eV deeper. In its deepest minimum the guest has taken the site of one Pt, which it has pushed 2.1 Å away. That minimum still counts, as that atom keeps at least half of its bonds. The finer k-mesh moved r²SCAN+rVV10's barrier from 3.38 to 3.66 eV, so it probably depends on the cell's size too.", "r²SCAN+rVV10": 8.06, "HSE06+rVV10": 8.03, "rev-vdW-DF2": 7.94, "RPBE": 7.13}, {"member": "two S vacancies, one in each face and as close as they can be", "note": "In r²SCAN+rVV10 a minimum with an atom of the sheet out of its place lies 1.57 eV deeper. In its deepest minimum the guest has taken the site of one Pt, which it has pushed 2.0 Å away. That minimum still counts, as that atom keeps at least half of its bonds. ", "r²SCAN+rVV10": 8.58, "HSE06+rVV10": 8.56, "rev-vdW-DF2": 8.44, "RPBE": 7.64}], "agreement": {"margin": 0.1, "all methods": {"on_each_member's_sign": {"agree": 3, "disagree": 0}, "on_each_pair's_order": {"agree": 2, "disagree": 0, "too_close_to_tell": 1}}, "HSE06+rVV10 against r²SCAN+rVV10": {"on_each_member's_sign": {"agree": 3, "disagree": 0}, "on_each_pair's_order": {"agree": 3, "disagree": 0}, "mean_difference": -0.0933, "mean_absolute_difference_as_percent_of_the_mean_size": 1.1, "mean_absolute_difference_in_changes_between_members_as_percent_of_their_mean_size": 32.3}, "rev-vdW-DF2 against r²SCAN+rVV10": {"on_each_member's_sign": {"agree": 3, "disagree": 0}, "on_each_pair's_order": {"agree": 2, "disagree": 0, "too_close_to_tell": 1}, "mean_difference": -0.0967, "mean_absolute_difference_as_percent_of_the_mean_size": 1.2, "mean_absolute_difference_in_changes_between_members_as_percent_of_their_mean_size": 16.9}, "RPBE against r²SCAN+rVV10": {"on_each_member's_sign": {"agree": 3, "disagree": 0}, "on_each_pair's_order": {"agree": 2, "disagree": 0, "too_close_to_tell": 1}, "mean_difference": -0.89, "mean_absolute_difference_as_percent_of_the_mean_size": 10.9, "mean_absolute_difference_in_changes_between_members_as_percent_of_their_mean_size": 21.5}}}]}